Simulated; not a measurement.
{"formula": "SrPdAuGa2", "space_group": "P4/nmm", "property": "electric field gradients and quadrupole couplings", "method": {"name": "r²SCAN", "program": "our DFT code", "known_error": "These runs use's own PAW data, which differ from the ground state's."}, "notes": ["The gradients are for atoms at rest. Vzz is the tensor's principal value of largest size. A coupling is the size of eQVzz/h, for the isotope's tabulated quadrupole moment Q (Stone, IAEA, INDC(NDS)-0833, 2021). A site's number counts its element's sites in the structure's order.", "Spin–orbit coupling is left out, which can move the gradients at and beside Au. In our tests it moved some heavy elements' by next to nothing, and Bi's in Bi₂Se₃ by over half."], "caution": "Some of these results are doubtful; see the notes after them.", "values": {"sites": {"Sr": {"Vzz_1e21_V_per_m2": 0.81, "asymmetry": 0.0, "isotope": "87Sr", "quadrupole_coupling_size_MHz": 5.97, "highest_NQR_line_MHz": 0.996}, "Pd": {"Vzz_1e21_V_per_m2": 8.01, "asymmetry": 0.0, "isotope": "105Pd", "quadrupole_coupling_size_MHz": 128, "highest_NQR_line_MHz": 38.4}, "Au": {"Vzz_1e21_V_per_m2": -2.6, "asymmetry": 0.0, "Vzz_axis": "along c (towards a neighbouring Ga)", "isotope": "197Au", "quadrupole_coupling_size_MHz": 34.4, "highest_NQR_line_MHz": 17.2}, "Ga1": {"Vzz_1e21_V_per_m2": -3.51, "asymmetry": 0.0, "isotope": "69Ga", "quadrupole_coupling_size_MHz": 14.5, "highest_NQR_line_MHz": 7.25}, "Ga2": {"Vzz_1e21_V_per_m2": -1.51, "asymmetry": 0.0, "isotope": "69Ga", "quadrupole_coupling_size_MHz": 6.25, "highest_NQR_line_MHz": 3.12}}}, "structure": {"origin_choice": 2, "cell": {"a": 4.474, "c": 10.331}, "sites": [["Sr", "2c", 0.25, 0.25, 0.2451], ["Pd", "2a", 0.75, 0.25, 0], ["Au", "2c", 0.25, 0.25, 0.6361], ["Ga", "2b", 0.75, 0.25, 0.5], ["Ga", "2c", 0.25, 0.25, 0.8883]], "relaxed_in": "r²SCAN", "starting_structure": "a calculated one from the Open Quantum Materials Database"}, "ground_state": {"method": "r²SCAN", "program": "our DFT code", "energy_above_hull_meV_per_atom": 0, "magnetic_order": "none"}, "notes_on_the_results": {"notes": ["At Au, a coarser mesh of k-points changes the gradient by 10%.", "By Löwdin's projections in our DFT code, Au's d orbitals hold 9.55 electrons, and dxy + dx²−y² − (dxz + dyz)/2 − dz² is −0.01, with z along the axis of Vzz. These counts move charge from anions to cations, so they compare only between sites with like neighbours, and to about 0.03 electron. A positive imbalance makes Vzz more positive, but uneven p orbitals, which aren't counted, often outweigh it.", "The gradient at Pd is what is left of large parts that cancel. In our repeats of gradients over 0.3 × 10²¹ V/m² that passed our other checks, our DFT code's and VASP's sizes differed by over a quarter at 3 of 36 sites of Pd.", "The gradient at Au is less sure than the known error says. Those of linear gold(I) were 11 to 38% too small, and those of square-planar gold(III) up to 1.9 mm/s off, most of all where the measured one is near zero.", "At Sr, Pd, Ga1 and Ga2, a coarser mesh of k-points may change the gradient by up to a quarter, or by 0.04 × 10²¹ V/m² where it is small."]}, "run_times": {"this_property": ["Our DFT code, r²SCAN single point with electric field gradients (10 atoms, 1,960 k-points): 88 s on 4 vCPUs (Intel Xeon).", "Our DFT code, r²SCAN single point with electric field gradients on a coarser k-mesh as a check (10 atoms, 968 k-points): 30 s on 4 vCPUs (Intel Xeon).", "Our DFT code, r²SCAN single point (10 atoms, 432 k-points): 29 s on 4 vCPUs (AMD EPYC).", "Together these used 9.8 vCPU-minutes."]}}